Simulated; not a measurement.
{"formula": "MgSn2O3", "space_group": "Pnma", "property": "point defect", "of": {"defect": "interstitial O"}, "method": {"name": "r²SCAN supercell at one k-point, searched from several starting structures in PBEsol, corrected for its size, and set against HSE06's band edges", "program": "VASP 6.6.1, with our DFT code for the band edges and the permittivity, and pydefect 0.10.1 for the correction"}, "notes": ["Charges from 0 to −2 were calculated, in a supercell of 96 atoms whose images lie 9.6 Å apart. There, at one mean-value k-point, away from Γ, VASP relaxed nine defect structures with PBEsol, and then, with r²SCAN, the best at each charge that the defect held. A relaxation stops, often at its first step in the second functional, once it is predicted to gain under 4 meV more in the first or 8 meV in the second, and that gain is counted. One that runs out of steps may have up to 50 meV left. The size correction (after Kumagai and Oba) uses a static permittivity of 12 to 20 by axis.", "Only its likeliest places were calculated, so a lower one may have been missed. Only the nearest neighbours are listed, so longer bonds may be left out.", "The remaining notes are on the crystal's structure and ground state.", "The gap in r²SCAN is typically 20 to 30% too narrow, by our tests."], "caution": "Some of these results are doubtful; see the notes after them.", "values": {"host_band_gap_eV": 1.62, "stable_charges": [0, -2], "further_charges_may_be_stable": true, "transition_levels": [{"charges": "0/-2", "above_valence_band_eV": 1.21, "below_conduction_band_eV": 0.42}], "formation_energy_with_fermi_level_at_valence_band_top_eV": {"0": 0.87, "-2": 3.29}, "formation_energy_with_fermi_level_in_mid_gap_eV": 0.87, "growth_for_these_energies": {"favours_the_defect": "most", "chemical_potentials_from_elements_at_0_K_eV": {"O": -2.8}, "in_equilibrium_with": ["the phases into which the crystal would decompose, in its place", "elemental Sn", "solid SnO₂ from the Materials Project"]}}, "structure": {"cell": {"a": 6.298, "b": 3.62, "c": 16.485}, "sites": [["Mg", "4c", 0.2205, 0.25, 0.1681], ["Sn", "4c", 0.2677, 0.25, 0.5037], ["Sn", "4c", 0.3571, 0.25, 0.8326], ["O", "4c", 0.0409, 0.25, 0.2675], ["O", "4c", 0.088, 0.25, 0.0513], ["O", "4c", 0.1771, 0.25, 0.6346]], "relaxed_in": "r²SCAN", "starting_structure": "a calculated one from the Open Quantum Materials Database"}, "ground_state": {"method": "r²SCAN", "program": "our DFT code", "energy_above_hull_meV_per_atom": 101, "magnetic_order": "none"}, "notes_on_the_results": {"notes": ["Aligned by the mean electrostatic potential, HSE06's valence-band top lies 0.23 eV below r²SCAN's, and its conduction-band bottom 0.12 eV above r²SCAN's, whose gap is 1.27 eV with the supercell's settings. These values leave out spin–orbit coupling, which hardly changes the ground state's gap. Unless it is said below, a deep level stays put while those edges move, so its depth changes by that edge's shift.", "The level (0/−2) takes more than one electron at once (negative U), and there the charge −1 lies 0.45 eV higher with its hole self-trapped (and its self-interaction taken out).", "At a charge of −2, it has 3 Sn at 2.06 to 2.39 Å and 1 Mg at 2.49 Å, and one O atom has moved 1.1 Å away from it. At a charge of 0, it has 1 Sn at 1.93 Å.", "These energies put the crystal 101 meV per atom above its competing phases of other formulas, so it is taken as level with them, which narrows the chemical potentials' range or fixes them. From its element at 0 K, whatever else that would form, it costs 2.80 eV less.", "The following capture's numbers are only for information, and aren't settled, since one of its two states is never stable. At a charge of −1 the defect can capture an electron from the conduction-band bottom, which frees 0.87 eV. The atoms then move, by 2.9 amu^½ Å in mass-weighted distance, and give 0.68 eV to phonons, so the emission peaks at 0.18 eV. Of that relaxation, 0.15 eV is the correction for the cell's size, mostly for the ions' polarisation beyond it. The motion and its forces are only those within the cell. By the forces that set off that motion, the phonons' mean energy is 40 meV, and so the Huang–Rhys factor is 17. That makes the band 0.39 eV wide at half its height in the cold, and 0.48 eV at 300 K. The two states' parabolas cross 0.01 eV up, which is the classical barrier to capture without light. Any error in HSE06's gap passes into these energies. This capture is at the level (−1/−2), 0.76 eV above the valence-band top and 0.87 eV below the conduction-band bottom. That isn't among the levels above, since the state at a charge of −1 misses being stable by 0.45 eV where it comes nearest. In that state the hole traps itself. 30% of its orbital is on one Sn, with 23% in all on two O and 6% on another Sn nearby. The first Sn's 5 bonds to O, of 2.22 to 2.46 Å, shorten by between 0.08 and 0.22 Å.", "No run was made at a positive charge, since the search stops where PBEsol shows no level of the defect's own for more holes, so such a state isn't ruled out.", "With the Fermi level at the valence-band top, the formation energy is 2.54 eV at a charge of −1. By these runs that charge is never stable.", "O₂ is taken as no richer than at 1000 K and 1 bar, and all else is at 0 K. No growth is in equilibrium with so unstable a crystal. Its own atoms' chemical potentials are on average 0.10 eV higher than those that are used, and one element's may be many times that, which would shift the formation energies, but not the levels."], "on_the_method": {"known_error": "This sort of defect wasn't checked systematically, but donors' levels deeper than 0.1 eV were 0.4 eV from measured ones on average, and anion vacancies' 0.6 eV; formation energies were 0.5 eV off for Schottky and Frenkel pairs, nearly all in halides, and a like calculation of neutral oxygen vacancies was 0.8 eV off."}}, "run_times": {"this_property": ["Our DFT code, r²SCAN single point (24 atoms, 30 k-points): 14 s on 4 vCPUs (AMD EPYC).", "Our DFT code, HSE06 single point with band energies (24 atoms, 64 k-points, bands at 1 k-point): 2.7 min on 32 vCPUs (AMD EPYC).", "Our DFT code, r²SCAN single point with band energies (24 atoms, 64 k-points, bands at 4 k-points): 30 s on 4 vCPUs (AMD EPYC).", "Our DFT code, r²SCAN DFPT Γ-point phonons, permittivity and Born charges with their ground state (24 atoms, 48 k-points, 231-point k-mesh for the density and further k-points of its own for the field's response): 4.8 min on 16 vCPUs (AMD EPYC).", "pydefect, finite-size charge corrections, 12 runs: 2 to 6 s each on 4 vCPUs (Intel Xeon), summing to 37 s.", "Its runs, timed or not, include those on the perfect crystal, and any on an element, but not those behind its hull of competing phases."]}}